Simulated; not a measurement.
{"formula": "Mg2Pd5Ag", "space_group": "I4/mmm", "property": "relaxed structure and formation energy", "method": {"name": "r²SCAN", "program": "dft", "known_error": "On alloys and other crystals with few anions or none in our tests, it missed measured formation enthalpies by 0.05 eV per atom and volumes by 1.5% on average. Its competing phases and elements may have used any of our builds. Put on one zero, their energies agreed within 0.13 meV per atom in nine of ten, but about one magnetic run in fifty ended in another state."}, "notes": ["A learned potential took the relaxation's first steps, and DFT finished it. No distortion of lower symmetry was looked for, except any that an order of spins or orbitals brings, so the crystal may be unstable against one.", "The hull is built from a list of measured and predicted phases of these elements, in the same method. Most of those were relaxed by a learned potential and then loosely by DFT, which in a few left the potential's cell as it was.", "In our tests the cohesive energies of 22 transition metals missed by 0.4 eV per atom on average, and a compound carries its elements' errors in proportion.", "The states at the Fermi level are averaged over about 0.1 eV.", "A label such as Pd1 counts that element's sites, in the structure's order.", "The formation energy is relative to hcp Mg, fcc Pd (ferromagnetic in r²SCAN, unlike the real metal; the moments lower that metal by about 10 meV per Pd atom) and fcc Ag.", "Our list of phases has no other structure of this formula, so none was compared."], "values": {"formation_energy_eV_per_atom": -0.444, "energy_above_hull_meV_per_atom": 19, "cohesive_energy_eV_per_atom": 3.79, "band_gap_eV": 0.0, "states_at_fermi_level_per_eV_per_atom": 0.68, "unenhanced_sommerfeld_coefficient_mJ_per_K2_per_mol_of_atoms": 1.6, "density_g_per_cm3": 9.22, "volume_Å3_per_atom": 15.5, "magnetic_order": "none", "dimensions_of_bonding": 3, "is_polar": false, "nearest_neighbours_Å": {"Mg–Pd": 2.78, "Pd–Ag": 2.78, "Pd–Pd": 2.78}, "neighbours": {"Mg": "10 Pd (8 at 2.78 and 2 at 2.84 Å) and 2 Ag at 2.84 Å [cuboctahedron]", "Pd1": "8 Pd at 2.78 Å and 4 Mg at 2.84 Å [cuboctahedron]", "Pd2": "4 Mg at 2.78 Å, 2 Ag at 2.78 Å and 6 Pd (2 at 2.78 and 4 at 2.84 Å) [cuboctahedron]", "Ag": "8 Pd at 2.78 Å and 4 Mg at 2.84 Å [cuboctahedron]"}, "shortest_distances_of_other_pairs_Å": {"Mg–Mg": 3.83}, "lowest_mixture_of_other_formulas": [{"formula": "MgPd2", "space_group": "Pnma", "share_of_atoms": 0.5, "formation_energy_eV_per_atom": -0.587, "structure_is_from": "the Materials Project"}, {"formula": "MgPd3", "space_group": "I4/mmm", "share_of_atoms": 0.333, "formation_energy_eV_per_atom": -0.471, "structure_is_from": "the Materials Project"}, {"formula": "PdAg3", "space_group": "P4/mmm", "share_of_atoms": 0.167, "formation_energy_eV_per_atom": -0.075, "structure_is_by_analogy": true}], "energy_above_that_mixture_meV_per_atom": 19}, "structure": {"cell": {"a": 5.69, "c": 7.659}, "sites": [["Mg", "4c", 0, 0.5, 0], ["Pd", "2a", 0, 0, 0], ["Pd", "8f", 0.25, 0.25, 0.25], ["Ag", "2b", 0, 0, 0.5]], "relaxed_in": "r²SCAN", "before_relaxation": {"source": "a calculated one from the Alexandria database", "space_group": "I4/mmm", "cell": {"a": 5.741, "c": 7.745}, "sites": [["Mg", "4c", 0, 0.5, 0], ["Pd", "2a", 0, 0, 0], ["Pd", "8f", 0.25, 0.25, 0.25], ["Ag", "2b", 0, 0, 0.5]]}}, "notes_on_the_results": {"notes": ["The relaxed crystal is itself among the listed phases, one from Alexandria.", "No lower state came from starting with parallel or opposed spins."]}, "run_times": {"relaxation_and_ground_state": ["The learned potential PET-MAD, first guess at the structure, which DFT may not use (8 atoms): 13 s on 4 vCPUs (AMD EPYC).", "r²SCAN single point, 11 runs: from 6 s (8 atoms, 7×7×7 k-mesh, light settings) to 66 s (16 atoms, 144 k-points, spin-polarised, light settings) on 4 vCPUs, summing to 3.6 min.", "r²SCAN single point (8 atoms, 7×7×7 k-mesh, spin-polarised, light settings): 7 s on 16 vCPUs (AMD EPYC).", "r²SCAN relaxation (8 atoms, 7×7×7 k-mesh, 6 steps): 14 s on 4 vCPUs (AMD EPYC).", "r²SCAN single point with band energies (8 atoms, 7×7×7 k-mesh, bands at 150 k-points): 20 s on 4 vCPUs (AMD EPYC).", "Together these used 19 vCPU-minutes."]}}